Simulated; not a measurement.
{"film": "Co", "face": "Co(0001)", "precursor": "Co2(CO)8", "co_reactants": ["NH3"], "about": "A calculated cycle of thermal atomic layer deposition (ALD), in growth on one face of the film itself, so it says nothing of nucleation on another material. Its values are calculated, and use a measurement only where they say so. The precursor and the process may never have been tried, and volatility wasn't calculated. * marks an adsorbed species, (g) a gas and (s) a solid. Formulas show which atoms are joined, and no multiple bonds.", "caveat": "In rev-vdW-DF2's tests of this slab with Cl, CO and an adatom, a finer k-mesh than the energies' moved an energy of adsorption by up to 0.02 eV (1.2%), a wider cell (where the site was the same) by 0.01 eV (0.7%), and more held layers by 0.02 eV (0.9%), where the percentages are of those energies' mean size. r²SCAN+rVV10 makes the clean slab a stronger magnet than rev-vdW-DF2 does (1.80 μB an atom against 1.67), and can stand apart on it: counted from CH₄ and H₂, it puts a C atom 0.67 eV higher, against at most 0.13 on the pure metals without spin.", "series": ["Thermal ALD on Co(0001) with NH3, in which the metal's precursor changes", "Thermal ALD on Co(0001) from Co2(CO)8, in which the co-reactant changes", "Thermal ALD from Co2(CO)8 and NH3, in which the film or its face changes"], "conditions": "Co2(CO)8 at 10 Pa for 2 s, then NH3 at 100 Pa for 10 s, each followed by 5 s in vacuum. Single Co(CO)4 units are in equilibrium with larger molecules, which are taken to land as such units with no barrier.", "method": {"slab": "The slab was cut from the crystal at rev-vdW-DF2's lattice (a = 2.478, c = 4.003 Å), and is 6.0 Å thick, with its lowest 50% of atoms held. It's a magnet in rev-vdW-DF2, with up to 1.7 μB on an atom, and the learned potentials that proposed its structures take no spin.", "dft": "Plane-wave PAW DFT in our DFT code. Each adsorbed fragment and each step was calculated alone on a slab about 11 to 14 Å wide. Learned potentials proposed poses and paths, and rev-vdW-DF2 gave the structures and the adsorbates' harmonic vibrations. r²SCAN+rVV10, optB88-vdW and RPBE are single points on those. optB88-vdW is close kin to rev-vdW-DF2, so their agreement shows little. RPBE has no dispersion, and can leave a molecule unbound on those structures, which acts as a false barrier to its landing, so its kinetics means little for bulky precursors.", "network": "The steps were listed by rule: the loss of each ligand, the scissions of small fragments, chosen transfers of H and of ligands, and the ways to volatile products. A step outside that list may be faster. A metal complex or silane that any of our cycles doses is taken only in the pose in which it lands, even where a step makes it on the face. Some have a form that is lower by 0.2 to about 2 eV, so such a step can be far too slow. No step here joins C* to C2*, which can matter. ", "rates": "Harmonic transition-state theory, on the adsorbates' own modes less a saddle's lowest, with those under 50 cm⁻¹ raised to that, and ideal gases with their full entropy. There's no tunnelling, and equivalent paths count once. Diffusion and a molecule's landing in its adsorbed state are assumed to have no barrier. An atom joins or leaves a solid, with no barrier, as a bare adatom. On a flat face a lone one usually lies well above the solid, so the last ligand may leave more easily at a real step or island. A metal atom can also do so with one of the face's O, as at a kink, and in a further run with one halogen. Either can give etching, which may or may not be real. Where DFT's layers of a compound film's own elements, or of Al or Zn, gather into islands, atoms also pass straight between those and the solids, which can speed etching as well as growth, though a step's values are a lone adatom's. Other atoms first have to leave theirs.", "simulation": "Our own mean-field rate equations, with 15 sites a nm² and nothing fitted to measurements, ran from the clean face for up to 100 cycles. Residues can go on building up for thousands, so even a growth that isn't marked as still changing may later fall, or stop. By-products never return, one with a metal, Si or B but no C or H leaves no faster than its vapour pressure in that functional allows (where it isn't also a reactant, and the calculated solids and 100 Pa of O2 can make it up; RPBE's is often many powers of ten above the others', and can give false etching), and the face keeps its structure. In a cycle, residues stay on top and block the face, and a solid that their chemical potentials favour is only noted. The precursor was also run by itself, on the steps that all its cycles on this face share, and once more with its metal's carbides, nitrides, oxides and phosphides free to grow and one atomic layer of the film within reach. Any carbon of its own can also become graphite, with no barrier, in a third such run, and in no other. In those three its own O, and its N except on a nitride, are crowded as its other fragments are. No other solid has a surface of its own, so the model can miss the growth of an oxide that ends a real window. The cycles ended sooner only where they repeated exactly, or were very slow to integrate. Any others are marked as still changing if their deposit varied by over 5% plus 0.005 atoms a nm² in the last 30, unless they swing. A swing's mean can depend on the time steps. Bare foreign adatoms that are under 1e-20 a site name no solid, unless the face also holds islands of them, or bare carbon chains.", "crowding": "A fragment's binding weakens as in DFT's layers of it, or of one with the same two or more atoms other than H, and steeply beyond the densest, which a small cell can make too sharp for a large ligand. Any other, and NH3, is raised by the layer's spreading pressure times its van der Waals footprint, and if it's volatile by at most its binding. Any attraction in DFT's layers is left out, unless single atoms gather into islands. A gas with a calculated vapour pressure counts as volatile above 1e-4 Pa, a sharp switch that can itself start or stop the growth. Only this cycle's own layers lend their curves, so another cycle on this face may crowd the same fragment differently. A molecule that may lie on top of the layer takes almost no room, so one that evaporates slowly can pile up past a layer. A metal complex's saddle is raised as its reactants are, and any other by the mean of its two sides. There are no hydrogen bonds between unlike species, so NH3 and H2O are hindered too much. In 5678 of our rev-vdW-DF2 calculations of a fragment or a saddle in a layer of another, made after this rule was chosen, the mean rise was 0.52 eV, and 0.80 eV by this rule, whose mean error was 0.50 eV (77% of the rises' mean size). 40% of those layers were of O, CO, Cl or F, and 75% on pure metals. A full layer can jam, since a step's products need their whole size in it, which can give a false lack of growth. Growth can be very sensitive to those sizes: making one residue 7% smaller cut one cycle's a hundredfold, and giving fragments that differ only in H their own sizes, in place of one, moved some onsets by over 200 K, in several functionals alike. The model also assumes that H crowds only H, that bare metal atoms crowd only each other, that a co-reactant's own O, N, halogen, Si, B, Al or Zn species crowd only each other (but for O beside a halide or oxide precursor), and that all the rest crowd each other. In DFT's layers those groups do crowd each other. The assumption stands in for a real layer's defects and for reactions on top of it, so the groups' amounts can add up to more than a real face holds. One further run has a single group."}, "checks_against_measurements": ["This model missed our pass mark against published processes (70% of each outcome right, and temperatures within 50 K, better than guessing their median and 75% in order). So did an earlier version, whose cases guided its changes. It ran at its own doses, on flat faces, and is fitted to no case, but wasn't built blind to any. Growth counted, self-limited or not, at any temperature that the paper tried, unless one foreign solid stayed favoured. The figures are rev-vdW-DF2's. Its new cases are too few for a pass. Of 6 processes that grew the metal, it grew it in 3, but all of those are just old cases with one more dose. In 6 that grew an oxide or a nitride, it grew no metal, but nothing else either. For 7 precursors, its temperatures of decomposition were a mean 219 K from the published ones (42% of the absolute temperature; +162 K with its sign), or 120 K (23%; +40 K) if their carbon can become graphite, against 85 K for guessing their median. Many of the published ones are only upper bounds, and one is disputed. On the old cases, which are no test of the changes, it grew the metal in 19 of the 24 that did (RPBE in 4, and rev-vdW-DF2 in 2 if every adsorbate crowds every other), and wrongly in 3 of the 11 that didn't. It was off by 78 K (16%; +58 K) in 18 lowest reported temperatures of growth, against 47 K for guessing, and by 267 K (50%; +255 K) in 8 of decomposition, or 126 K (24%; +37 K) with graphite, against 86 K. Temperatures outside 50 to 650 °C count as those ends, and without graphite 9 of the 15 precursors didn't decompose below 650 °C. Most of the processes that grew the metal burn the ligands of Ru, Rh or Ir, and none confirms the model's growth from a chloride, or of a silicide or an aluminide.", "The model also missed our pass mark on published processes for Co, Cu, Ni, Pt, W and four nitrides, with no silicide or aluminide among them. They were listed beforehand, but the model was then changed after runs on closely related cycles, and a few weren't calculated. In rev-vdW-DF2 it grew the metal in 13 of 15 that did (7 if every adsorbate crowds every other, and 4 in RPBE), though two of those were only a Cu precursor's own decomposition. The count stayed at 13 until more of nitrogen's steps were added, which made it 14, but that came after these results had been seen, so the gain is no test. It grew the metal in just 2 of 12 more that had been set aside as poorer tests. It grew a conducting nitride in 2 of 10 that did, and only from 450 °C. Of 28 that gave an oxide, another nitride or nothing, it wrongly grew the conductor in 11 (4 with that crowding), and nothing in 14. With O₂ or O₃ as the only co-reactant, all 12 processes of Co, Cu, Ni and W really gave oxides, but it gave the metal in 7. It was off by a mean 122 K (23% of the absolute temperature; +89 K with its sign) in 11 lowest reported temperatures of growth, most of all on the nitrides, against 79 K for guessing their median. In 11 temperatures of decomposition, many only bounds and none on Cu or Ni, it was off by 264 K (51%; +264 K), or 135 K (26%; +84 K) with graphite, against 66 K. Those figures count as 650 °C the 2 that didn't grow below that, and the 7 that didn't decompose (1 with graphite).", "Against the tabulated enthalpies of 26 whole reactions of 12 precursors (halides, carbonyls and RuO₄), for each molecule of precursor, the mean absolute error was 1.57 eV (47% of the mean size) in rev-vdW-DF2, 1.59 (47%) in r²SCAN+rVV10, 1.94 (57%) in optB88-vdW and 1.76 (52%) in RPBE. Every one was too far uphill in every method, so the methods' spread doesn't show this error. VASP repeated three of them in all but RPBE, and was a further 0.05 to 0.36 eV uphill (2% to 13% of the error). In rev-vdW-DF2, 93 differences between them of over 0.3 eV (5.1 on average) were 15% off, and 95% had the right sign. So rev-vdW-DF2 missed our pass mark (0.5 eV and 15%). For 3 that burn two precursors' ligands, the mean absolute error was 5.53 eV (8.9% of the mean size) in rev-vdW-DF2, 4.46 (7.1%) in r²SCAN+rVV10, 5.67 (9.1%) in optB88-vdW and 4.88 (7.8%) in RPBE. So rev-vdW-DF2 missed our pass mark (the same).", "Against 15 barriers of small molecules on Ru, Rh, Ir and NiAl, derived from measurements (three are those of functionals that match molecular beams, one of them RPBE), the mean absolute error was 0.41 eV (46% of the mean size) in rev-vdW-DF2, 0.50 (55%) in r²SCAN+rVV10, 0.35 (39%) in optB88-vdW and 0.16 (18%) in RPBE. On average rev-vdW-DF2 put the 7 from the gas 0.56 eV (77%) too low, the 5 splittings on the surface 0.29 eV (31%) too low and the 3 recombinations 0.28 eV (22%) too high. In rev-vdW-DF2, 29 differences between them of over 0.2 eV (0.87 on average) were 58% off, and 86% had the right sign. So rev-vdW-DF2 missed our pass mark (0.2 eV and 25%, with differences under 50% off and 85% right in sign). RPBE met it. Trends between faces are barely tested. No measured case had a halogen, a precursor or a large ligand, or was on Mo or a silicide.", "Against 9 binding energies of H, O and small molecules on Ru, Rh and Ir, derived from measurements, the mean absolute error was 0.33 eV (29% of the mean size) in rev-vdW-DF2, 0.49 (43%) in r²SCAN+rVV10, 0.33 (29%) in optB88-vdW and 0.29 (25%) in RPBE. In rev-vdW-DF2, all of them were too strong. RPBE's error is mostly that of NH₃ and two alkanes, which it binds too weakly or not at all. In rev-vdW-DF2, 7 differences between them of over 0.2 eV (0.61 on average) were 25% off, and 100% had the right sign. So rev-vdW-DF2 missed our pass mark (0.2 eV and 25%, with differences under 50% off and 85% right in sign). Trends between faces are barely tested. No measured case had a halogen, a precursor or a large ligand, or was on Mo or a compound."], "this_network": {"fragments": 50, "steps": {"with a saddle": 79, "with no saddle on their lowest proposed path": 2, "with an estimated top": 1}, "layers": 16}, "how_steps_are_given": "Each functional's list is the reaction energy and the barrier (electronic, in eV), and log10 of the rate constant per second at 200, 300 and 400 °C. All are for the bare face, and count from reactants that lie apart, so crowding changes them. A rate is the constant times each reactant's coverage, and a landing's is for one site at its dose's pressure. The bonds and the prefactor are rev-vdW-DF2's, and the prefactor goes with the electronic barrier at 300 °C. The lists of fastest steps rank only scissions, chosen transfers and desorption, and not additions or most other reverse steps, which may be faster.", "cycle": {"simulation": "rev-vdW-DF2's at 50 °C", "outcome": "unlimited growth", "its last cycle's balance for each Co atom, to two figures, without traces but with side reactions, which an endless supply of gas can make huge": "0.5 Co2(CO)8(g) + 0.16 NH3(g) → Co(s) + 4 CO(g) + 0.17 H2(g)", "route": "One closed route along that cycle's net flows, for one unit of Co. Others run beside it, so its net reaction needn't be the balance. On balance this route takes up no NH3.", "net": {"reaction": "1/2 Co2(CO)8(g) → Co(s) + 4 CO(g)", "electronic energy, and free energy at 200, 300 and 400 °C with each gas at 1 bar, in eV": {"rev-vdW-DF2": [3.22, 0.56, 0.05, -0.44], "r²SCAN+rVV10": [3.19, 0.53, 0.03, -0.47], "optB88-vdW": [3.13, 0.47, -0.04, -0.53], "RPBE": [2.66, 0.0, -0.51, -1.01]}, "agreement": "The functionals disagree on the sign at 300 °C, where they differ by up to 0.56 eV, or 356% of its mean size.", "by_other_methods": {"about": "Enthalpy at 298 K, partly from measurement. The gases and the solid's free atoms are in each method, in Gaussians, with rev-vdW-DF2's vibrations. The atoms condense by their elements' measured enthalpies of sublimation (CRC Handbook, 2000), and a compound forms from its elements in rev-vdW-DF2. It has no spin–orbit coupling, whose lowering of a heavy atom would put deposition further downhill. No rate or simulation uses it. Against the tabulated enthalpies of 12 reductions of gaseous halides and oxides by H₂, the mean absolute error was 0.46 eV (20% of the mean size) in ωB97M-V, 0.55 (23%) in ωB97M(2) and 0.35 (15%) in CCSD(T). So ωB97M-V missed our pass mark (0.5 eV and 15%). On the 26 reactions by which the slabs' methods were checked, the mean absolute error was 0.72 eV (21% of the mean size) in ωB97M-V, 0.85 (25%) in ωB97M(2) and 0.32 (9.4%) in CCSD(T). On the 3 that burn ligands, the mean absolute error was 1.68 eV (2.7% of the mean size) in ωB97M-V, 1.68 (2.7%) in ωB97M(2) and 0.32 (2.1%) in CCSD(T) (on the 1 that gave a value). No scored case had Rh or Ir. The double hybrid ωB97M(2) can break down on Ni and Co complexes: it gives 4.0 eV for Ni(CO)4 → Ni + 4 CO, over twice CCSD(T)'s 1.9. No scored case had Co.", "enthalpy_at_25_°C_eV": {"ωB97M-V": 0.33, "ωB97M(2)": 4.22}}}, "doses": [{"dose": "Co2(CO)8", "sum": "1/2 Co2(CO)8(g) → Co(s) + 4 CO(g)", "steps": [{"step": "Co2(CO)8(g) → 2 Co(CO)4*", "times": "1/2", "rev-vdW-DF2": [-5.56, 0.0, 3.6, 2.5, 0.4], "r²SCAN+rVV10": [-5.48, 0.0, 2.9, 0.5, -1.3], "optB88-vdW": [-5.08, 0.0, 3.5, 2.0, -0.1], "RPBE": [-1.24, 0.0, -2.9, -4.4, -5.5]}, {"step": "Co(CO)4* → Co(CO)3* + CO*", "note": "In DFT further bonds parted beyond its top.", "rev-vdW-DF2": [-0.08, 10.7, 11.2, 11.5], "r²SCAN+rVV10": [-0.14, 0.13, 11.9, 12.2, 12.3], "optB88-vdW": [-0.14, 0.21, 11.0, 11.4, 11.7], "RPBE": [-0.46, 0.06, 12.6, 12.8, 12.9], "bonds_at_the_saddle": "Co–O 2.48 Å", "log10_prefactor": 13.3}, {"step": "Co(CO)3* → Co(CO)2* + CO*", "rev-vdW-DF2": [-0.14, 0.1, 11.4, 11.6, 11.7], "r²SCAN+rVV10": [0.16, 0.31, 9.2, 9.8, 10.2], "optB88-vdW": [-0.13, 0.18, 10.6, 10.9, 11.1], "RPBE": [-0.21, 0.3, 9.3, 9.9, 10.2], "bonds_at_the_saddle": "Co–O 2.38 Å", "log10_prefactor": 12.5}, {"step": "Co(CO)2* → Co(CO)* + CO*", "rev-vdW-DF2": [0.17, 0.28, 10.3, 10.8, 11.2], "r²SCAN+rVV10": [0.16, 0.21, 11.1, 11.4, 11.7], "optB88-vdW": [0.18, 0.29, 10.2, 10.7, 11.1], "RPBE": [0.16, 0.26, 10.4, 10.9, 11.3], "bonds_at_the_saddle": "Co–O 3.15 Å", "log10_prefactor": 13.2}, {"step": "Co(CO)* → Co* + CO*", "rev-vdW-DF2": [-0.07, 0.08, 11.8, 12.0, 12.1], "r²SCAN+rVV10": [-0.07, 0.04, 12.2, 12.3, 12.4], "optB88-vdW": [-0.1, 0.05, 12.1, 12.2, 12.3], "RPBE": [-0.18, 0.0, 13.0, 12.9, 12.9], "bonds_at_the_saddle": "Co–O 2.92 Å", "log10_prefactor": 12.7}, {"step": "CO* → CO(g)", "times": "4", "rev-vdW-DF2": [1.79, 1.79, -2.8, 0.4, 2.6], "r²SCAN+rVV10": [1.69, 1.69, -1.8, 1.2, 3.3], "optB88-vdW": [1.71, 1.71, -2.0, 1.0, 3.2], "RPBE": [1.22, 1.22, 3.2, 5.3, 6.8], "log10_prefactor": 16.1}, {"step": "Co* → Co(s)", "reaction_energy_eV": {"rev-vdW-DF2": -1.03, "r²SCAN+rVV10": -0.95, "optB88-vdW": -0.98, "RPBE": -0.94}}]}]}, "competing_reactions": {"fastest_steps_of_each_reactant_and_ligand": {"Co(CO)4*": [{"step": "Co(CO)4* → Co(CO)3* + CO*", "values": "as above"}, {"step": "Co(CO)4* → Co(CO)4(g)", "rev-vdW-DF2": [3.64, 3.64, -18.9, -12.1, -7.3], "r²SCAN+rVV10": [3.48, 3.48, -17.2, -10.7, -6.2], "optB88-vdW": [3.37, 3.37, -16.0, -9.7, -5.3], "RPBE": [1.08, 1.08, 8.4, 10.4, 11.8], "log10_prefactor": 19.9}], "NH3*": [{"step": "NH3* → NH3(g)", "rev-vdW-DF2": [0.91, 0.91, 6.7, 8.2, 9.2], "r²SCAN+rVV10": [0.98, 0.98, 6.0, 7.6, 8.7], "optB88-vdW": [0.9, 0.9, 6.8, 8.2, 9.2], "RPBE": [0.41, 0.41, 12.1, 12.6, 12.9], "log10_prefactor": 16.2}, {"step": "NH3* + O* → NH2* + OH*", "rev-vdW-DF2": [0.91, 4.0, 5.5, 6.6], "r²SCAN+rVV10": [-0.07, 0.7, 6.2, 7.4, 8.2], "optB88-vdW": [0.25, 0.9, 4.1, 5.6, 6.7], "RPBE": [0.37, 0.96, 3.4, 5.1, 6.2], "bonds_at_the_saddle": "N–H 2.04 Å, H–O 1.00 Å", "log10_prefactor": 13.5}, {"step": "NH3* + N* → NH2* + NH*", "rev-vdW-DF2": [-0.14, 1.05, 2.8, 4.5, 5.6], "r²SCAN+rVV10": [-0.57, 0.86, 4.8, 6.1, 7.0], "optB88-vdW": [-0.14, 1.05, 2.8, 4.5, 5.6], "RPBE": [-0.08, 1.07, 2.6, 4.3, 5.5], "bonds_at_the_saddle": "N–H 1.17 Å, N–H 1.54 Å", "log10_prefactor": 13.7}, {"step": "NH3* → NH2* + H*", "rev-vdW-DF2": [-0.07, 1.14, 2.2, 4.0, 5.3], "r²SCAN+rVV10": [-0.19, 1.14, 2.2, 4.0, 5.3], "optB88-vdW": [-0.04, 1.2, 1.5, 3.5, 4.8], "RPBE": [0.12, 1.34, 0.1, 2.3, 3.8], "bonds_at_the_saddle": "N–H 1.46 Å", "log10_prefactor": 14.0}], "CO*": [{"step": "CO* → CO(g)", "values": "as above"}, {"step": "CO* → C* + O*", "rev-vdW-DF2": [0.54, 2.28, -11.9, -7.7, -4.8], "r²SCAN+rVV10": [0.79, 2.39, -13.0, -8.7, -5.6], "optB88-vdW": [0.55, 2.31, -12.1, -7.9, -5.0], "RPBE": [0.97, 2.62, -15.5, -10.7, -7.3], "bonds_at_the_saddle": "C–O 1.80 Å", "log10_prefactor": 12.4}]}, "the_precursor_alone": {"about": "One dose and purge of the precursor on the clean face at 400 °C, in rev-vdW-DF2's simulation.", "gases_given_off_less_taken_up_per_nm2": {"CO(g)": 620000, "Co(CO)4(g)": -160000, "Co2(CO)8(g)": -81}, "left_on_each_nm2": {}, "one_of_its_routes": "Co(CO)4(g) → Co(s) + 4 CO(g)", "steps": [{"step": "Co(CO)4(g) → Co(CO)4*", "rev-vdW-DF2": [-3.64, 0.0, 2.8, 3.7, 3.7], "r²SCAN+rVV10": [-3.48, 0.0, 3.7, 3.7, 3.7], "optB88-vdW": [-3.37, 0.0, 3.1, 3.7, 3.7], "RPBE": [-1.08, 0.0, 3.8, 3.7, 3.7]}, {"step": "Co(CO)4* → Co(CO)3* + CO*", "values": "as above"}, {"step": "Co(CO)3* → Co(CO)2* + CO*", "values": "as above"}, {"step": "Co(CO)2* → Co(CO)* + CO*", "values": "as above"}, {"step": "Co(CO)* → Co* + CO*", "values": "as above"}, {"step": "CO* → CO(g)", "times": "4", "values": "as above"}, {"step": "Co* → Co(s)", "values": "as above"}]}, "by_thermodynamics": {"about": "Each reactant's most favourable overall reaction by itself or with the film, whatever its rate, among the calculated solids and this network's gases, by rev-vdW-DF2's free energy at 300 °C.", "Co2(CO)8": {"reaction": "Co(CO)4(g) → Co(s) + 2 C(s) + 2 CO2(g)", "electronic energy, and free energy at 200, 300 and 400 °C with each gas at 1 bar, in eV": {"rev-vdW-DF2": [-2.71, -2.78, -2.8, -2.82], "r²SCAN+rVV10": [-2.86, -2.93, -2.95, -2.97], "optB88-vdW": [-2.55, -2.62, -2.65, -2.67], "RPBE": [-2.08, -2.15, -2.17, -2.19]}, "agreement": "The functionals agree on the sign at 300 °C, where they differ by up to 0.78 eV, or 30% of its mean size."}, "NH3": {"reaction": "NH3(g) → 3/2 H2(g) + 1/2 N2(g)", "electronic energy, and free energy at 200, 300 and 400 °C with each gas at 1 bar, in eV": {"rev-vdW-DF2": [0.84, -0.01, -0.12], "r²SCAN+rVV10": [0.99, 0.14, 0.03, -0.09], "optB88-vdW": [0.77, -0.08, -0.19, -0.31], "RPBE": [0.8, -0.05, -0.16, -0.28]}}}, "decomposition_in_the_gas": {"method": "Single points in Gaussian bases in our DFT code, on PBE0-D3(BJ) structures, for the single steps that a search with the learned potential OrbMol-v2 found likeliest. Saddles have transition-state theory's rates, and bonds that break without one a ceiling, from rejoining at every collision. The rates are for 10 Pa of the vapour in 100 Pa of N2, and are forward ones alone, so less is lost where the products rejoin. Surfaces, chains and routes of several steps aren't counted, and can be far faster. Against 5 measured rates of silanes' and aluminium alkyls' eliminations at high pressure, the rates were off by a mean factor of 18.1 in ωB97M-V, 19.8 in PBE0-D3(BJ) and 86.0 in r²SCAN-D4. As free-energy barriers, in ωB97M-V, 8 differences between them of over 0.2 eV (0.68 on average) were 29% off, and 100% had the right sign. So ωB97M-V missed our pass mark (tenfold, with differences under 50% off and 85% right in sign). No transition metal's rate was checked, nor the slowing at low pressure. These rates aren't in the simulation.", "Co2(CO)8": {"fastest_at_400_°C": "Co(CO)4 → Co(CO)3 + CO", "doubts": ["Some of these results are doubtful; see the notes after them."], "log10 of a ceiling on the calculated channels' forward rate per second at 200, 300 and 400 °C": {"ωB97M-V": [3.9, 5.0, 5.7], "PBE0-D3(BJ)": [2.6, 4.2, 5.1], "r²SCAN-D4": [4.0, 2.8, 4.0], "ωB97M(2)": [-4.2, -0.1, 2.8], "CCSD(T)": [4.8, 3.4, 4.5]}, "note": "The rate also counts the bridged molecule's own channels, which fade as it splits, so it can fall with temperature.", "notes_on_the_results": {"doubts": ["ωB97M-V's energy of Co(CO)4 → Co(CO)3 + CO is 36 kJ/mol below CCSD(T)'s 147 (both electronic), so the main value is unsure.", "The energy of Co(CO)4 → Co(CO)3 + CO by ωB97M(2) lies 40 kJ/mol outside the other functionals' 111 to 160 (all electronic). Either side may be wrong."]}}, "NH3": {"fastest_at_400_°C": "NH3 → NH2 + H", "log10 of a ceiling on the calculated channels' forward rate per second at 200, 300 and 400 °C": {"ωB97M-V": [-38.2, -29.6, -23.6], "PBE0-D3(BJ)": [-36.8, -28.6, -22.7], "r²SCAN-D4": [-36.3, -28.1, -22.3], "ωB97M(2)": [-38.4, -29.8, -23.8], "CCSD(T)": [-37.9, -29.4, -23.5]}}}}, "simulated_growth": {"about": "Simulated every 25 °C. Growth is the metal's atoms a nm² in the last cycle, and counts from 0.15. It's unlimited, as in chemical vapour deposition, if it's over 30 or if a dose of the precursor by itself still deposits over a quarter as much after 200 to 1,900 s of it, on the shared steps, which lack any traps or routes that this cycle's add. That deposit may then still be changing, by tenfold or more. What one reactant deposits otherwise is named at about that share, and etching is a net loss of the metal. Such rates assume an endless supply of gas. Self-limited growth needn't be saturated, since the cycle may clear the residues that stop a reactant by itself. A window is where growth is self-limited, the metal's share of the deposit is within 9 at.% of the film's, the precursor doesn't go on depositing with its residues, and no foreign solid is named. One is named only if it's favoured at the end of every dose (in unlimited growth, of the precursor's), among the elements and the incomplete set of compounds, nearly all binary, that were calculated. The face also has to hold over one atom a nm² of each of its foreign elements, even if only in whole ligands, so a solid may be favoured within a window too. Of several, the one that gains most for each of its atoms is named, though another may be more stable. All four functionals put every checked deposition from a halide, a carbonyl or RuO4 too far uphill, by about half of its enthalpy's mean size, so a lack of growth, or etching, may be false even where they agree.", "doubt": "With no Hubbard U, rev-vdW-DF2 forms CoO from its elements with a static energy of -1.58 eV, 32% less in size than r²SCAN+rVV10's -2.33, so it may miss an oxide. The precursor's carbon has no sink in the model's main runs, so any that stays shuts the face, and limits the growth by assumption. A lack of deposition by the precursor alone, or a window's upper end, is therefore no sign that it's stable. In the other limit, if its carbon can also become graphite with no barrier, which may be too easy, the precursor alone first goes on depositing at 50 °C in rev-vdW-DF2. Only bare C atoms and chains become graphite, so any other fragments can jam the face, and delay that by over 100 K.", "rev-vdW-DF2": {"outcomes": {"50 to 75 °C": "unlimited growth", "100 to 150 °C": "unlimited growth, with solid CoN (which is unstable to its elements at 300 °C, and so stands for an impure film) favoured", "175 to 250 °C": "unlimited growth, with solid C favoured", "275 to 400 °C": "unlimited growth", "425 to 600 °C": "unlimited growth, with solid C favoured", "625 to 650 °C": "unlimited growth"}, "°C": [100, 150, 200, 250, 300, 350, 400], "Co in a cycle": [28, 1100, 19000, 160000, 170000, 160000, 160000], "Co from the precursor alone, with no sink for its carbon": [28, 1100, 19000, 160000, 170000, 160000, 160000], "Co from the precursor alone, if its residues can form solids, and its carbon graphite, with no barrier": [28, 1100, 19000, 160000, 170000, 160000, 160000], "C left in broken ligands by its first dose": [0, 0, 0, 0, 0, 0, 0]}, "r²SCAN+rVV10": {"outcomes": {"50 to 125 °C": "unlimited growth, with solid CoN (which is unstable to its elements at 300 °C, and so stands for an impure film) favoured", "150 to 225 °C": "unlimited growth, with solid C favoured", "250 to 375 °C": "unlimited growth", "400 to 525 °C": "unlimited growth, with solid C favoured", "550 to 650 °C": "unlimited growth"}, "°C": [100, 150, 200, 250, 300, 350, 400], "Co in a cycle": [72, 2600, 39000, 170000, 170000, 160000, 160000], "Co from the precursor alone, with no sink for its carbon": [72, 2600, 39000, 170000, 170000, 160000, 160000], "Co from the precursor alone, if its residues can form solids, and its carbon graphite, with no barrier": [72, 2600, 39000, 170000, 170000, 160000, 160000], "C left in broken ligands by its first dose": [0, 0, 0, 0, 0, 0, 0]}, "optB88-vdW": {"outcomes": {"50 °C": "unlimited growth", "75 to 300 °C": "unlimited growth, with solid CoN (which is unstable to its elements at 300 °C, and so stands for an impure film) favoured", "325 to 400 °C": "unlimited growth", "425 to 550 °C": "unlimited growth, with solid C favoured", "575 to 650 °C": "unlimited growth"}, "°C": [100, 150, 200, 250, 300, 350, 400], "Co in a cycle": [90, 3000, 46000, 190000, 170000, 160000, 160000], "Co from the precursor alone, with no sink for its carbon": [90, 3000, 46000, 190000, 170000, 160000, 160000], "Co from the precursor alone, if its residues can form solids, and its carbon graphite, with no barrier": [90, 3000, 46000, 190000, 170000, 160000, 160000], "C left in broken ligands by its first dose": [0, 0, 0, 0, 0, 0, 0]}, "RPBE": {"outcomes": {"50 to 650 °C": "unlimited growth"}, "°C": [100, 150, 200, 250, 300, 350, 400], "Co in a cycle": [2300, 23000, 110000, 160000, 170000, 160000, 140000], "Co from the precursor alone, with no sink for its carbon": [2300, 23000, 110000, 160000, 170000, 160000, 140000], "Co from the precursor alone, if its residues can form solids, and its carbon graphite, with no barrier": [2300, 23000, 110000, 160000, 170000, 160000, 140000], "C left in broken ligands by its first dose": [0, 0, 0, 0, 0, 0, 0]}, "rev-vdW-DF2, if every adsorbate crowds every other": {"50 to 100 °C": "unlimited growth", "125 to 325 °C": "unlimited growth, with solid CoN (which is unstable to its elements at 300 °C, and so stands for an impure film) favoured", "350 to 450 °C": "unlimited growth", "475 to 600 °C": "unlimited growth, with solid C favoured", "625 to 650 °C": "unlimited growth"}}, "one_simulated_cycle": {"about": "Cycle 100 of rev-vdW-DF2's simulation at 50 °C, on each nm². Only the largest amounts are given.", "doses": [{"dose": "Co2(CO)8", "gases_given_off_less_taken_up": {"CO(g)": 1.1, "Co2(CO)8(g)": -0.13, "H2(g)": 0.014}, "left_after_its_purge": {"CO*": 9.4, "NH*": 3.0, "H*": 0.99, "N*": 0.61}}, {"dose": "NH3", "gases_given_off_less_taken_up": {"NH3(g)": -0.041, "H2(g)": 0.031}, "left_after_its_purge": {"CO*": 9.4, "NH*": 3.0, "H*": 1.0, "N*": 0.61}}], "atoms_still_piling_up_in_each_cycle": {"N": 0.041, "H": 0.033}}, "simulated_window_up_to_400_°C": {"rev-vdW-DF2": "none", "r²SCAN+rVV10": "none", "optB88-vdW": "none", "RPBE": "none", "agreement": "No functional has one.", "rev-vdW-DF2, if every adsorbate crowds every other": "none"}}